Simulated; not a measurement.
{"material": "amorphous Sc₀.₆Ti₀.₄O₁.₇ on 4H-SiC", "family": "amorphous insulators on GaN and silicon carbide", "design": {"channel": "4H-SiC", "host": "Sc", "guest": "Ti", "share": 0.4, "nitrogen": 0}, "what": "one periodic stack of amorphous Sc₀.₆Ti₀.₄O₁.₇ and 4H-SiC(0001), with two interfaces", "formula": "Sc22Ti15C120H24O75Si120", "method": "Quenched from the melt with the learned potential PET-MAD, and partly relaxed in r²SCAN with the channel's inner planes held. The barriers use this stack's line-up, HSE06 edges for the channel, and dielectric-dependent PBE0 edges for the vibrating glass. The channel is two mirrored halves, whose backs are capped with hydrogen and face each other across a gap.", "check_against_measurements": {"summary": "Barriers for holes were compared with 18 photoemission values from three groups, mostly of simple oxides on GaN. A change of insulator within one group's values was 0.63 eV off, against 1.03 eV for predicting no change, but among the metal oxides alone it was hardly better than predicting no change. Barriers for electrons failed the same check (1.6 eV off, no better than no change), and oxynitrides, the interface's own dipole and the other properties are unchecked.", "properties": {"barrier for holes": {"bar": "missed, with an error in a change of 0.63 eV, where 0.5 was allowed and predicting no change gives 1.03", "least_change_taken_as_resolved": "0.65 eV"}}, "failed": {"barrier for electrons": "an error in a change of 1.63 eV, against a bar of 0.50 and 1.60 for predicting no change"}}, "known_limit": "Against 12 measured cases on GaN and SiC, ten of this method's conduction edges were within about 0.8 eV, as often high as low. MgO's was about 3 eV too low, and that of an oxide of Al and Ti 1.5 eV too high. So a change in the barrier for electrons between insulators was no better than predicting none.", "caveats": ["By our own rule, a cell is partly crystallised if its cations' strongest Bragg peak is over half a perfect crystal's. Glassy ones have 0.15 to 0.4 of it, and some lie between.", "The hybrid's gaps of these glasses can miss those of real films by about 2 eV either way. Silica's is 9.9 eV against a measured 8.9 (Afanas'ev and Stesmans, 2000), and MgO's barriers on GaN are 2.3 eV for holes and 0.1 for electrons, against a measured 1.2 and 2.8 (Supardan and colleagues, 2019)."], "quench_ps": 13.8, "partly_crystallised": false, "strongest_bragg_peak_of_the_cations": 0.253, "barriers_ev": {"electrons": -0.724, "holes": 2.817}, "r2scan_gap_at_one_k_point_ev": 1.018, "largest_force_left_ev_angstrom": 0.107, "structure_from_learned_potential": {"lattice_angstrom": [[9.228, 5.328, 0.0], [-9.228, 5.328, 0.0], [0.0, 0.0, 45.874]], "sites_fractional": [["Si", 0.9941, 0.5002, 0.5969], ["Si", 0.1642, 0.8362, 0.5982], ["Si", 0.9996, 0.0038, 0.5961], ["Si", 0.1648, 0.3352, 0.5963], ["Si", 0.3319, 0.668, 0.597], ["Si", 0.3358, 0.1662, 0.5979], ["Si", 0.4969, 0.5008, 0.5986], ["Si", 0.6639, 0.8325, 0.5995], ["Si", 0.4997, 0.9959, 0.5982], ["Si", 0.6668, 0.3392, 0.599], ["Si", 0.8348, 0.671, 0.5981], ["Si", 0.8306, 0.1678, 0.5982], ["C", 0.1637, 0.6682, 0.5844], ["C", 0.3332, 0.9987, 0.584], ["C", 0.1689, 0.169, 0.5838], ["C", 0.332, 0.5014, 0.5835], ["C", 0.4997, 0.8322, 0.5835], ["C", 0.4997, 0.3349, 0.5842], ["C", 0.6663, 0.6674, 0.585], ["C", 0.8303, 0.0002, 0.5841], ["C", 0.6642, 0.1689, 0.5853], ["C", 0.831, 0.5029, 0.5837], ["C", 0.9994, 0.836, 0.5836], ["C", 0.9971, 0.3345, 0.5833], ["Si", 0.1662, 0.6672, 0.5428], ["Si", 0.3334, 0.9996, 0.5429], ["Si", 0.1674, 0.1672, 0.5425], ["Si", 0.3334, 0.5003, 0.5425], ["Si", 0.5002, 0.8332, 0.5427], ["Si", 0.5001, 0.3336, 0.543], ["Si", 0.6666, 0.6668, 0.5433], ["Si", 0.8321, 0.9997, 0.5429], ["Si", 0.666, 0.1672, 0.5433], ["Si", 0.8324, 0.5003, 0.5426], ["Si", 0.9998, 0.8335, 0.5425], ["Si", 0.9992, 0.3334, 0.5425], ["C", 0.1667, 0.5, 0.5289], ["C", 0.3333, 0.8333, 0.5289], ["C", 0.1667, 1.0, 0.5289], ["C", 0.3333, 0.3333, 0.5289], ["C", 0.5, 0.6667, 0.5289], ["C", 0.5, 0.1667, 0.5289], ["C", 0.6667, 0.5, 0.5289], ["C", 0.8333, 0.8333, 0.5289], ["C", 0.6667, 1.0, 0.5289], ["C", 0.8333, 0.3333, 0.5289], ["C", 0.0, 0.6667, 0.5289], ["C", 0.0, 0.1667, 0.5289], ["Si", 0.1667, 0.5, 0.4876], ["Si", 0.3333, 0.8333, 0.4876], ["Si", 0.1667, 1.0, 0.4876], ["Si", 0.3333, 0.3333, 0.4876], ["Si", 0.5, 0.6667, 0.4876], ["Si", 0.5, 0.1667, 0.4876], ["Si", 0.6667, 0.5, 0.4876], ["Si", 0.8333, 0.8333, 0.4876], ["Si", 0.6667, 1.0, 0.4876], ["Si", 0.8333, 0.3333, 0.4876], ["Si", 0.0, 0.6667, 0.4876], ["Si", 0.0, 0.1667, 0.4876], ["C", 0.1667, 0.6667, 0.4739], ["C", 0.3333, 0.0, 0.4739], ["C", 0.1667, 0.1667, 0.4739], ["C", 0.3333, 0.5, 0.4739], ["C", 0.5, 0.8333, 0.4739], ["C", 0.5, 0.3333, 0.4739], ["C", 0.6667, 0.6667, 0.4739], ["C", 0.8333, 0.0, 0.4739], ["C", 0.6667, 0.1667, 0.4739], ["C", 0.8333, 0.5, 0.4739], ["C", 0.0, 0.8333, 0.4739], ["C", 0.0, 0.3333, 0.4739], ["Si", 0.1667, 0.6667, 0.4327], ["Si", 0.3333, 0.0, 0.4327], ["Si", 0.1667, 0.1667, 0.4327], ["Si", 0.3333, 0.5, 0.4327], ["Si", 0.5, 0.8333, 0.4327], ["Si", 0.5, 0.3333, 0.4327], ["Si", 0.6667, 0.6667, 0.4327], ["Si", 0.8333, 0.0, 0.4327], ["Si", 0.6667, 0.1667, 0.4327], ["Si", 0.8333, 0.5, 0.4327], ["Si", 0.0, 0.8333, 0.4327], ["Si", 0.0, 0.3333, 0.4327], ["C", 1.0, 0.5, 0.4191], ["C", 0.1667, 0.8333, 0.4191], ["C", 0.0, 0.0, 0.4191], ["C", 0.1667, 0.3333, 0.4191], ["C", 0.3333, 0.6667, 0.4191], ["C", 0.3333, 0.1667, 0.4191], ["C", 0.5, 0.5, 0.4191], ["C", 0.6667, 0.8333, 0.4191], ["C", 0.5, 1.0, 0.4191], ["C", 0.6667, 0.3333, 0.4191], ["C", 0.8333, 0.6667, 0.4191], ["C", 0.8333, 0.1667, 0.4191], ["Si", 1.0, 0.5, 0.3778], ["Si", 0.1667, 0.8333, 0.3778], ["Si", 0.0, 0.0, 0.3778], ["Si", 0.1667, 0.3333, 0.3778], ["Si", 0.3333, 0.6667, 0.3778], ["Si", 0.3333, 0.1667, 0.3778], ["Si", 0.5, 0.5, 0.3778], ["Si", 0.6667, 0.8333, 0.3778], ["Si", 0.5, 1.0, 0.3778], ["Si", 0.6667, 0.3333, 0.3778], ["Si", 0.8333, 0.6667, 0.3778], ["Si", 0.8333, 0.1667, 0.3778], ["C", 0.1667, 0.6667, 0.3641], ["C", 0.3333, 0.0, 0.3641], ["C", 0.1667, 0.1667, 0.3641], ["C", 0.3333, 0.5, 0.3641], ["C", 0.5, 0.8333, 0.3641], ["C", 0.5, 0.3333, 0.3641], ["C", 0.6667, 0.6667, 0.3641], ["C", 0.8333, 0.0, 0.3641], ["C", 0.6667, 0.1667, 0.3641], ["C", 0.8333, 0.5, 0.3641], ["C", 0.0, 0.8333, 0.3641], ["C", 0.0, 0.3333, 0.3641], ["H", 0.1667, 0.6667, 0.3408], ["H", 0.3333, 0.0, 0.3408], ["H", 0.1667, 0.1667, 0.3408], ["H", 0.3333, 0.5, 0.3408], ["H", 0.5, 0.8333, 0.3408], ["H", 0.5, 0.3333, 0.3408], ["H", 0.6667, 0.6667, 0.3408], ["H", 0.8333, 0.0, 0.3408], ["H", 0.6667, 0.1667, 0.3408], ["H", 0.8333, 0.5, 0.3408], ["H", 0.0, 0.8333, 0.3408], ["H", 0.0, 0.3333, 0.3408], ["Si", 0.0002, 0.5009, 0.0001], ["Si", 0.1657, 0.8348, 0.9998], ["Si", 0.002, 0.0043, 0.9994], ["Si", 0.1645, 0.3349, 0.9989], ["Si", 0.3333, 0.6703, 0.9997], ["Si", 0.3338, 0.169, 0.9993], ["Si", 0.4989, 0.5018, 0.9999], ["Si", 0.6681, 0.8344, 0.0007], ["Si", 0.5037, 0.0028, 0.0001], ["Si", 0.6658, 0.3351, 0.9994], ["Si", 0.8347, 0.6694, 0.0005], ["Si", 0.8304, 0.1648, 0.9999], ["C", 0.1656, 0.6683, 0.0138], ["C", 0.3352, 0.0013, 0.0131], ["C", 0.1679, 0.1694, 0.0134], ["C", 0.332, 0.5018, 0.013], ["C", 0.5021, 0.8359, 0.0139], ["C", 0.4994, 0.3355, 0.0135], ["C", 0.6665, 0.6675, 0.0136], ["C", 0.8344, 0.0007, 0.0139], ["C", 0.6669, 0.1685, 0.0138], ["C", 0.8333, 0.5015, 0.0133], ["C", 0.0009, 0.8369, 0.0136], ["C", 0.9973, 0.3326, 0.0135], ["Si", 0.1664, 0.667, 0.0547], ["Si", 0.3338, 0.0002, 0.0545], ["Si", 0.167, 0.1673, 0.0545], ["Si", 0.3328, 0.5, 0.0544], ["Si", 0.5004, 0.834, 0.0549], ["Si", 0.4996, 0.3336, 0.0546], ["Si", 0.6665, 0.6667, 0.0549], ["Si", 0.8338, 0.0003, 0.0548], ["Si", 0.6667, 0.1669, 0.0548], ["Si", 0.8333, 0.5001, 0.0546], ["Si", 0.0004, 0.8342, 0.0547], ["Si", 0.9994, 0.333, 0.0546], ["C", 0.1667, 0.5, 0.0685], ["C", 0.3333, 0.8333, 0.0685], ["C", 0.1667, 1.0, 0.0685], ["C", 0.3333, 0.3333, 0.0685], ["C", 0.5, 0.6667, 0.0685], ["C", 0.5, 0.1667, 0.0685], ["C", 0.6667, 0.5, 0.0685], ["C", 0.8333, 0.8333, 0.0685], ["C", 0.6667, 1.0, 0.0685], ["C", 0.8333, 0.3333, 0.0685], ["C", 0.0, 0.6667, 0.0685], ["C", 0.0, 0.1667, 0.0685], ["Si", 0.1667, 0.5, 0.1098], ["Si", 0.3333, 0.8333, 0.1098], ["Si", 0.1667, 1.0, 0.1098], ["Si", 0.3333, 0.3333, 0.1098], ["Si", 0.5, 0.6667, 0.1098], ["Si", 0.5, 0.1667, 0.1098], ["Si", 0.6667, 0.5, 0.1098], ["Si", 0.8333, 0.8333, 0.1098], ["Si", 0.6667, 1.0, 0.1098], ["Si", 0.8333, 0.3333, 0.1098], ["Si", 0.0, 0.6667, 0.1098], ["Si", 0.0, 0.1667, 0.1098], ["C", 0.1667, 0.6667, 0.1235], ["C", 0.3333, 0.0, 0.1235], ["C", 0.1667, 0.1667, 0.1235], ["C", 0.3333, 0.5, 0.1235], ["C", 0.5, 0.8333, 0.1235], ["C", 0.5, 0.3333, 0.1235], ["C", 0.6667, 0.6667, 0.1235], ["C", 0.8333, 0.0, 0.1235], ["C", 0.6667, 0.1667, 0.1235], ["C", 0.8333, 0.5, 0.1235], ["C", 0.0, 0.8333, 0.1235], ["C", 0.0, 0.3333, 0.1235], ["Si", 0.1667, 0.6667, 0.1647], ["Si", 0.3333, 0.0, 0.1647], ["Si", 0.1667, 0.1667, 0.1647], ["Si", 0.3333, 0.5, 0.1647], ["Si", 0.5, 0.8333, 0.1647], ["Si", 0.5, 0.3333, 0.1647], ["Si", 0.6667, 0.6667, 0.1647], ["Si", 0.8333, 0.0, 0.1647], ["Si", 0.6667, 0.1667, 0.1647], ["Si", 0.8333, 0.5, 0.1647], ["Si", 0.0, 0.8333, 0.1647], ["Si", 0.0, 0.3333, 0.1647], ["C", 1.0, 0.5, 0.1783], ["C", 0.1667, 0.8333, 0.1783], ["C", 0.0, 0.0, 0.1783], ["C", 0.1667, 0.3333, 0.1783], ["C", 0.3333, 0.6667, 0.1783], ["C", 0.3333, 0.1667, 0.1783], ["C", 0.5, 0.5, 0.1783], ["C", 0.6667, 0.8333, 0.1783], ["C", 0.5, 1.0, 0.1783], ["C", 0.6667, 0.3333, 0.1783], ["C", 0.8333, 0.6667, 0.1783], ["C", 0.8333, 0.1667, 0.1783], ["Si", 1.0, 0.5, 0.2195], ["Si", 0.1667, 0.8333, 0.2195], ["Si", 0.0, 0.0, 0.2195], ["Si", 0.1667, 0.3333, 0.2195], ["Si", 0.3333, 0.6667, 0.2195], ["Si", 0.3333, 0.1667, 0.2195], ["Si", 0.5, 0.5, 0.2195], ["Si", 0.6667, 0.8333, 0.2195], ["Si", 0.5, 1.0, 0.2195], ["Si", 0.6667, 0.3333, 0.2195], ["Si", 0.8333, 0.6667, 0.2195], ["Si", 0.8333, 0.1667, 0.2195], ["C", 0.1667, 0.6667, 0.2333], ["C", 0.3333, 0.0, 0.2333], ["C", 0.1667, 0.1667, 0.2333], ["C", 0.3333, 0.5, 0.2333], ["C", 0.5, 0.8333, 0.2333], ["C", 0.5, 0.3333, 0.2333], ["C", 0.6667, 0.6667, 0.2333], ["C", 0.8333, 0.0, 0.2333], ["C", 0.6667, 0.1667, 0.2333], ["C", 0.8333, 0.5, 0.2333], ["C", 0.0, 0.8333, 0.2333], ["C", 0.0, 0.3333, 0.2333], ["H", 0.1667, 0.6667, 0.2566], ["H", 0.3333, 0.0, 0.2566], ["H", 0.1667, 0.1667, 0.2566], ["H", 0.3333, 0.5, 0.2566], ["H", 0.5, 0.8333, 0.2566], ["H", 0.5, 0.3333, 0.2566], ["H", 0.6667, 0.6667, 0.2566], ["H", 0.8333, 0.0, 0.2566], ["H", 0.6667, 0.1667, 0.2566], ["H", 0.8333, 0.5, 0.2566], ["H", 0.0, 0.8333, 0.2566], ["H", 0.0, 0.3333, 0.2566], ["O", 0.3112, 0.5874, 0.6859], ["O", 0.7985, 0.0453, 0.9116], ["Sc", 0.769, 0.1774, 0.8115], ["Sc", 0.0043, 0.8743, 0.6608], ["O", 0.673, 0.7551, 0.7646], ["Sc", 0.5096, 0.1945, 0.936], ["O", 0.1474, 0.329, 0.9639], ["Ti", 0.3307, 0.3132, 0.7623], ["O", 0.0614, 0.6131, 0.6858], ["O", 0.6603, 0.2374, 0.9018], ["O", 0.9911, 0.9254, 0.746], ["Ti", 0.3924, 0.3828, 0.8256], ["O", 0.1455, 0.1598, 0.9116], ["O", 0.8353, 0.1688, 0.6335], ["O", 0.8869, 0.7306, 0.6931], ["O", 0.0052, 0.5021, 0.9645], ["O", 0.0041, 0.0132, 0.632], ["O", 0.6528, 0.4805, 0.6874], ["O", 0.2575, 0.3869, 0.7936], ["Sc", 0.161, 0.0032, 0.9348], ["O", 0.2023, 0.6608, 0.9109], ["O", 0.3726, 0.5109, 0.901], ["O", 0.3379, 0.0112, 0.9181], ["O", 0.0444, 0.0855, 0.8033], ["O", 0.9925, 0.8461, 0.9089], ["Sc", 0.4933, 0.3452, 0.6587], ["O", 0.649, 0.2246, 0.7849], ["Sc", 0.1445, 0.4969, 0.6549], ["Sc", 0.2989, 0.298, 0.8876], ["Ti", 0.0304, 0.5081, 0.9256], ["O", 0.6891, 0.6609, 0.9094], ["O", 0.2213, 0.3236, 0.8483], ["O", 0.8564, 0.685, 0.6344], ["Sc", 0.6629, 0.6154, 0.7187], ["O", 0.1863, 0.5339, 0.7369], ["O", 0.3722, 0.8461, 0.6882], ["O", 0.897, 0.5487, 0.9131], ["Sc", 0.9854, 0.1676, 0.6564], ["Sc", 0.0018, 0.1814, 0.9378], ["O", 0.3275, 0.7565, 0.8497], ["O", 0.8187, 0.0389, 0.7449], ["O", 0.1668, 0.8428, 0.9639], ["Ti", 0.6601, 0.9661, 0.9398], ["O", 0.6955, 0.232, 0.8475], ["Sc", 0.6047, 0.8712, 0.7423], ["Sc", 0.3693, 0.6914, 0.8873], ["O", 0.9473, 0.0173, 0.6886], ["O", 0.7412, 0.5122, 0.8604], ["Sc", 0.3262, 0.8355, 0.9392], ["Ti", 0.9768, 0.0695, 0.7259], ["Sc", 0.8558, 0.7224, 0.854], ["Ti", 0.4679, 0.1319, 0.7776], ["Ti", 0.2224, 0.6833, 0.7063], ["O", 0.3244, 0.6617, 0.6328], ["Ti", 0.2144, 0.799, 0.8284], ["Sc", 0.3469, 0.9808, 0.6581], ["Sc", 0.1574, 0.4991, 0.7785], ["O", 0.9107, 0.1759, 0.8459], ["Ti", 0.3133, 0.8255, 0.7691], ["O", 0.4303, 0.285, 0.7946], ["Sc", 0.8344, 0.5315, 0.6624], ["O", 0.3347, 0.1626, 0.9637], ["O", 0.4926, 0.9727, 0.6337], ["O", 0.3697, 0.1668, 0.7461], ["O", 0.0593, 0.3282, 0.686], ["O", 0.1766, 0.7789, 0.7385], ["O", 0.8386, 0.6782, 0.9651], ["O", 0.6715, 0.8413, 0.9644], ["O", 0.7885, 0.7854, 0.8203], ["O", 0.4392, 0.4609, 0.74], ["O", 0.5034, 0.848, 0.9145], ["Sc", 0.8146, 0.1982, 0.8833], ["O", 0.9825, 0.3264, 0.7971], ["O", 0.6756, 0.3661, 0.635], ["O", 0.1594, 0.6751, 0.7968], ["O", 0.3511, 0.1603, 0.6335], ["O", 0.1769, 0.9648, 0.6906], ["O", 0.3326, 0.9579, 0.8005], ["O", 0.1513, 0.3348, 0.6321], ["O", 0.4909, 0.3524, 0.9112], ["O", 0.5167, 0.0062, 0.9628], ["O", 0.9866, 0.3352, 0.9087], ["O", 0.3178, 0.2917, 0.6882], ["Ti", 0.8602, 0.6895, 0.926], ["O", 0.8166, 0.141, 0.9641], ["Sc", 0.4934, 0.7706, 0.6639], ["Ti", 0.0651, 0.2399, 0.8212], ["O", 0.6497, 0.8241, 0.6348], ["O", 0.4406, 0.2888, 0.8553], ["O", 0.4722, 0.9813, 0.753], ["O", 0.0587, 0.7831, 0.8452], ["O", 0.1555, 0.2304, 0.7392], ["Ti", 0.6249, 0.3271, 0.8695], ["Sc", 0.2387, 0.4073, 0.7096], ["Sc", 0.8655, 0.9237, 0.785], ["O", 0.5014, 0.5109, 0.9641], ["O", 0.5978, 0.7627, 0.7065], ["O", 0.0096, 0.017, 0.9636], ["O", 0.6553, 0.3253, 0.9645], ["O", 0.4927, 0.5696, 0.8302], ["O", 0.4865, 0.4927, 0.6338], ["Sc", 0.5825, 0.7455, 0.8037], ["O", 0.4117, 0.729, 0.7741], ["O", 0.8392, 0.6313, 0.7445], ["O", 0.9824, 0.4994, 0.6329], ["Ti", 0.3161, 0.1394, 0.7059], ["Ti", 0.5189, 0.5252, 0.9252], ["Ti", 0.9892, 0.7645, 0.7274], ["O", 0.4623, 0.1562, 0.6859], ["O", 0.6994, 0.9683, 0.8008], ["O", 0.3364, 0.6898, 0.9651], ["O", 0.1593, 0.8502, 0.6343]]}, "structure_after_r2scan": {"lattice_angstrom": [[9.228, 5.328, 0.0], [-9.228, 5.328, 0.0], [0.0, 0.0, 45.874]], "sites_fractional": [["Si", 0.995, 0.4987, 0.5972], ["Si", 0.1663, 0.8347, 0.5976], ["Si", 0.9991, 0.0007, 0.5958], ["Si", 0.1636, 0.3315, 0.5964], ["Si", 0.3319, 0.6661, 0.5975], ["Si", 0.3338, 0.1632, 0.5976], ["Si", 0.4975, 0.5012, 0.5991], ["Si", 0.6638, 0.8317, 0.5989], ["Si", 0.5007, 0.9985, 0.5967], ["Si", 0.666, 0.3363, 0.5977], ["Si", 0.8347, 0.6696, 0.5974], ["Si", 0.8306, 0.166, 0.5978], ["C", 0.1644, 0.6662, 0.5846], ["C", 0.3328, 0.998, 0.5833], ["C", 0.1675, 0.1667, 0.5837], ["C", 0.3318, 0.4995, 0.5841], ["C", 0.4989, 0.8311, 0.5836], ["C", 0.4984, 0.3345, 0.5845], ["C", 0.6659, 0.6661, 0.5849], ["C", 0.8303, 0.9987, 0.584], ["C", 0.6659, 0.1689, 0.5842], ["C", 0.832, 0.5016, 0.5837], ["C", 0.0003, 0.8343, 0.5835], ["C", 0.9975, 0.3335, 0.5835], ["Si", 0.1664, 0.6667, 0.5428], ["Si", 0.333, 0.9994, 0.5425], ["Si", 0.1672, 0.1668, 0.5424], ["Si", 0.3334, 0.4999, 0.5427], ["Si", 0.4998, 0.8325, 0.5426], ["Si", 0.4997, 0.3337, 0.543], ["Si", 0.6663, 0.6664, 0.5431], ["Si", 0.8321, 0.9993, 0.5428], ["Si", 0.6666, 0.1673, 0.5428], ["Si", 0.8329, 0.5001, 0.5425], ["Si", 0.0001, 0.8333, 0.5423], ["Si", 0.9993, 0.3334, 0.5425], ["C", 0.1667, 0.5, 0.5289], ["C", 0.3333, 0.8333, 0.5289], ["C", 0.1667, 1.0, 0.5289], ["C", 0.3333, 0.3333, 0.5289], ["C", 0.5, 0.6667, 0.5289], ["C", 0.5, 0.1667, 0.5289], ["C", 0.6667, 0.5, 0.5289], ["C", 0.8333, 0.8333, 0.5289], ["C", 0.6667, 1.0, 0.5289], ["C", 0.8333, 0.3333, 0.5289], ["C", 0.0, 0.6667, 0.5289], ["C", 0.0, 0.1667, 0.5289], ["Si", 0.1667, 0.5, 0.4876], ["Si", 0.3333, 0.8333, 0.4876], ["Si", 0.1667, 1.0, 0.4876], ["Si", 0.3333, 0.3333, 0.4876], ["Si", 0.5, 0.6667, 0.4876], ["Si", 0.5, 0.1667, 0.4876], ["Si", 0.6667, 0.5, 0.4876], ["Si", 0.8333, 0.8333, 0.4876], ["Si", 0.6667, 1.0, 0.4876], ["Si", 0.8333, 0.3333, 0.4876], ["Si", 0.0, 0.6667, 0.4876], ["Si", 0.0, 0.1667, 0.4876], ["C", 0.1667, 0.6667, 0.4739], ["C", 0.3333, 0.0, 0.4739], ["C", 0.1667, 0.1667, 0.4739], ["C", 0.3333, 0.5, 0.4739], ["C", 0.5, 0.8333, 0.4739], ["C", 0.5, 0.3333, 0.4739], ["C", 0.6667, 0.6667, 0.4739], ["C", 0.8333, 0.0, 0.4739], ["C", 0.6667, 0.1667, 0.4739], ["C", 0.8333, 0.5, 0.4739], ["C", 0.0, 0.8333, 0.4739], ["C", 0.0, 0.3333, 0.4739], ["Si", 0.1667, 0.6667, 0.4327], ["Si", 0.3333, 0.0, 0.4327], ["Si", 0.1667, 0.1667, 0.4327], ["Si", 0.3333, 0.5, 0.4327], ["Si", 0.5, 0.8333, 0.4327], ["Si", 0.5, 0.3333, 0.4327], ["Si", 0.6667, 0.6667, 0.4327], ["Si", 0.8333, 0.0, 0.4327], ["Si", 0.6667, 0.1667, 0.4327], ["Si", 0.8333, 0.5, 0.4327], ["Si", 0.0, 0.8333, 0.4327], ["Si", 0.0, 0.3333, 0.4327], ["C", 1.0, 0.5, 0.4191], ["C", 0.1667, 0.8333, 0.4191], ["C", 0.0, 0.0, 0.4191], ["C", 0.1667, 0.3333, 0.4191], ["C", 0.3333, 0.6667, 0.4191], ["C", 0.3333, 0.1667, 0.4191], ["C", 0.5, 0.5, 0.4191], ["C", 0.6667, 0.8333, 0.4191], ["C", 0.5, 1.0, 0.4191], ["C", 0.6667, 0.3333, 0.4191], ["C", 0.8333, 0.6667, 0.4191], ["C", 0.8333, 0.1667, 0.4191], ["Si", 1.0, 0.5, 0.3778], ["Si", 0.1667, 0.8333, 0.3778], ["Si", 0.0, 0.0, 0.3778], ["Si", 0.1667, 0.3333, 0.3778], ["Si", 0.3333, 0.6667, 0.3778], ["Si", 0.3333, 0.1667, 0.3778], ["Si", 0.5, 0.5, 0.3778], ["Si", 0.6667, 0.8333, 0.3778], ["Si", 0.5, 1.0, 0.3778], ["Si", 0.6667, 0.3333, 0.3778], ["Si", 0.8333, 0.6667, 0.3778], ["Si", 0.8333, 0.1667, 0.3778], ["C", 0.1667, 0.6667, 0.3641], ["C", 0.3333, 0.0, 0.3641], ["C", 0.1667, 0.1667, 0.3641], ["C", 0.3333, 0.5, 0.3641], ["C", 0.5, 0.8333, 0.3641], ["C", 0.5, 0.3333, 0.3641], ["C", 0.6667, 0.6667, 0.3641], ["C", 0.8333, 0.0, 0.3641], ["C", 0.6667, 0.1667, 0.3641], ["C", 0.8333, 0.5, 0.3641], ["C", 0.0, 0.8333, 0.3641], ["C", 0.0, 0.3333, 0.3641], ["H", 0.1667, 0.6667, 0.3408], ["H", 0.3333, 0.0, 0.3408], ["H", 0.1667, 0.1667, 0.3408], ["H", 0.3333, 0.5, 0.3408], ["H", 0.5, 0.8333, 0.3408], ["H", 0.5, 0.3333, 0.3408], ["H", 0.6667, 0.6667, 0.3408], ["H", 0.8333, 0.0, 0.3408], ["H", 0.6667, 0.1667, 0.3408], ["H", 0.8333, 0.5, 0.3408], ["H", 0.0, 0.8333, 0.3408], ["H", 0.0, 0.3333, 0.3408], ["Si", 0.0009, 0.4993, 1.0], ["Si", 0.1664, 0.8322, 0.0], ["Si", 0.0028, 0.0019, 0.9997], ["Si", 0.1656, 0.3333, 0.999], ["Si", 0.3341, 0.6679, 0.9999], ["Si", 0.335, 0.167, 0.9994], ["Si", 0.4998, 0.4998, 0.9997], ["Si", 0.6685, 0.8322, 0.0013], ["Si", 0.504, 0.0003, 0.0006], ["Si", 0.6671, 0.3337, 0.9994], ["Si", 0.8351, 0.6674, 0.0005], ["Si", 0.8312, 0.1631, 0.0001], ["C", 0.1663, 0.6661, 0.0137], ["C", 0.3354, 0.9993, 0.0131], ["C", 0.169, 0.168, 0.0133], ["C", 0.3332, 0.5, 0.0128], ["C", 0.5025, 0.8339, 0.014], ["C", 0.5005, 0.334, 0.0133], ["C", 0.6671, 0.6654, 0.0135], ["C", 0.8352, 0.9992, 0.0139], ["C", 0.6677, 0.1671, 0.0137], ["C", 0.8343, 0.5, 0.0132], ["C", 0.0014, 0.8346, 0.0135], ["C", 0.9982, 0.3314, 0.0132], ["Si", 0.1663, 0.6664, 0.0547], ["Si", 0.3338, 0.9998, 0.0546], ["Si", 0.1673, 0.1671, 0.0545], ["Si", 0.333, 0.4995, 0.0544], ["Si", 0.5003, 0.8336, 0.055], ["Si", 0.4997, 0.3334, 0.0545], ["Si", 0.6665, 0.6662, 0.0549], ["Si", 0.8339, 1.0, 0.0549], ["Si", 0.6668, 0.1667, 0.0548], ["Si", 0.8335, 0.4998, 0.0546], ["Si", 0.0004, 0.8337, 0.0548], ["Si", 0.9994, 0.3328, 0.0546], ["C", 0.1667, 0.5, 0.0685], ["C", 0.3333, 0.8333, 0.0685], ["C", 0.1667, 1.0, 0.0685], ["C", 0.3333, 0.3333, 0.0685], ["C", 0.5, 0.6667, 0.0685], ["C", 0.5, 0.1667, 0.0685], ["C", 0.6667, 0.5, 0.0685], ["C", 0.8333, 0.8333, 0.0685], ["C", 0.6667, 1.0, 0.0685], ["C", 0.8333, 0.3333, 0.0685], ["C", 0.0, 0.6667, 0.0685], ["C", 0.0, 0.1667, 0.0685], ["Si", 0.1667, 0.5, 0.1098], ["Si", 0.3333, 0.8333, 0.1098], ["Si", 0.1667, 1.0, 0.1098], ["Si", 0.3333, 0.3333, 0.1098], ["Si", 0.5, 0.6667, 0.1098], ["Si", 0.5, 0.1667, 0.1098], ["Si", 0.6667, 0.5, 0.1098], ["Si", 0.8333, 0.8333, 0.1098], ["Si", 0.6667, 1.0, 0.1098], ["Si", 0.8333, 0.3333, 0.1098], ["Si", 0.0, 0.6667, 0.1098], ["Si", 0.0, 0.1667, 0.1098], ["C", 0.1667, 0.6667, 0.1235], ["C", 0.3333, 0.0, 0.1235], ["C", 0.1667, 0.1667, 0.1235], ["C", 0.3333, 0.5, 0.1235], ["C", 0.5, 0.8333, 0.1235], ["C", 0.5, 0.3333, 0.1235], ["C", 0.6667, 0.6667, 0.1235], ["C", 0.8333, 0.0, 0.1235], ["C", 0.6667, 0.1667, 0.1235], ["C", 0.8333, 0.5, 0.1235], ["C", 0.0, 0.8333, 0.1235], ["C", 0.0, 0.3333, 0.1235], ["Si", 0.1667, 0.6667, 0.1647], ["Si", 0.3333, 0.0, 0.1647], ["Si", 0.1667, 0.1667, 0.1647], ["Si", 0.3333, 0.5, 0.1647], ["Si", 0.5, 0.8333, 0.1647], ["Si", 0.5, 0.3333, 0.1647], ["Si", 0.6667, 0.6667, 0.1647], ["Si", 0.8333, 0.0, 0.1647], ["Si", 0.6667, 0.1667, 0.1647], ["Si", 0.8333, 0.5, 0.1647], ["Si", 0.0, 0.8333, 0.1647], ["Si", 0.0, 0.3333, 0.1647], ["C", 1.0, 0.5, 0.1783], ["C", 0.1667, 0.8333, 0.1783], ["C", 0.0, 0.0, 0.1783], ["C", 0.1667, 0.3333, 0.1783], ["C", 0.3333, 0.6667, 0.1783], ["C", 0.3333, 0.1667, 0.1783], ["C", 0.5, 0.5, 0.1783], ["C", 0.6667, 0.8333, 0.1783], ["C", 0.5, 1.0, 0.1783], ["C", 0.6667, 0.3333, 0.1783], ["C", 0.8333, 0.6667, 0.1783], ["C", 0.8333, 0.1667, 0.1783], ["Si", 1.0, 0.5, 0.2195], ["Si", 0.1667, 0.8333, 0.2195], ["Si", 0.0, 0.0, 0.2195], ["Si", 0.1667, 0.3333, 0.2195], ["Si", 0.3333, 0.6667, 0.2195], ["Si", 0.3333, 0.1667, 0.2195], ["Si", 0.5, 0.5, 0.2195], ["Si", 0.6667, 0.8333, 0.2195], ["Si", 0.5, 1.0, 0.2195], ["Si", 0.6667, 0.3333, 0.2195], ["Si", 0.8333, 0.6667, 0.2195], ["Si", 0.8333, 0.1667, 0.2195], ["C", 0.1667, 0.6667, 0.2333], ["C", 0.3333, 0.0, 0.2333], ["C", 0.1667, 0.1667, 0.2333], ["C", 0.3333, 0.5, 0.2333], ["C", 0.5, 0.8333, 0.2333], ["C", 0.5, 0.3333, 0.2333], ["C", 0.6667, 0.6667, 0.2333], ["C", 0.8333, 0.0, 0.2333], ["C", 0.6667, 0.1667, 0.2333], ["C", 0.8333, 0.5, 0.2333], ["C", 0.0, 0.8333, 0.2333], ["C", 0.0, 0.3333, 0.2333], ["H", 0.1667, 0.6667, 0.2566], ["H", 0.3333, 0.0, 0.2566], ["H", 0.1667, 0.1667, 0.2566], ["H", 0.3333, 0.5, 0.2566], ["H", 0.5, 0.8333, 0.2566], ["H", 0.5, 0.3333, 0.2566], ["H", 0.6667, 0.6667, 0.2566], ["H", 0.8333, 0.0, 0.2566], ["H", 0.6667, 0.1667, 0.2566], ["H", 0.8333, 0.5, 0.2566], ["H", 0.0, 0.8333, 0.2566], ["H", 0.0, 0.3333, 0.2566], ["O", 0.3145, 0.5455, 0.6861], ["O", 0.8062, 0.0293, 0.9129], ["Sc", 0.7734, 0.1281, 0.8122], ["Sc", 0.0129, 0.8645, 0.6597], ["O", 0.6935, 0.7086, 0.7643], ["Sc", 0.5138, 0.183, 0.9375], ["O", 0.1496, 0.3272, 0.9638], ["Ti", 0.3411, 0.272, 0.7622], ["O", 0.0888, 0.6093, 0.6909], ["O", 0.6665, 0.2135, 0.9023], ["O", 0.0046, 0.8649, 0.7452], ["Ti", 0.3953, 0.3359, 0.8253], ["O", 0.1509, 0.1539, 0.9122], ["O", 0.8356, 0.1652, 0.6331], ["O", 0.9025, 0.7056, 0.6905], ["O", 0.0056, 0.4995, 0.964], ["O", 0.0025, 0.0035, 0.6317], ["O", 0.6485, 0.4606, 0.6865], ["O", 0.2632, 0.3418, 0.7928], ["Sc", 0.1661, 0.9982, 0.9359], ["O", 0.2076, 0.6484, 0.9113], ["O", 0.387, 0.4981, 0.9009], ["O", 0.3405, 0.0052, 0.9181], ["O", 0.0564, 0.0423, 0.8042], ["O", 0.0022, 0.8385, 0.9091], ["Sc", 0.4866, 0.3292, 0.6571], ["O", 0.6606, 0.1848, 0.7852], ["Sc", 0.1439, 0.485, 0.6556], ["Sc", 0.3091, 0.2812, 0.8885], ["Ti", 0.0338, 0.4966, 0.9254], ["O", 0.7022, 0.6422, 0.9069], ["O", 0.2261, 0.288, 0.8481], ["O", 0.8548, 0.6804, 0.6337], ["Sc", 0.6671, 0.5757, 0.7218], ["O", 0.201, 0.4968, 0.7389], ["O", 0.3973, 0.8135, 0.6876], ["O", 0.9086, 0.545, 0.9107], ["Sc", 0.9768, 0.1511, 0.6563], ["Sc", 0.007, 0.1748, 0.9387], ["O", 0.3494, 0.7356, 0.8507], ["O", 0.8442, 0.9931, 0.7468], ["O", 0.1686, 0.8376, 0.9639], ["Ti", 0.6657, 0.9641, 0.9411], ["O", 0.6957, 0.1858, 0.8476], ["Sc", 0.6266, 0.8367, 0.7442], ["Sc", 0.3801, 0.679, 0.8902], ["O", 0.959, 0.9987, 0.6881], ["O", 0.7483, 0.4692, 0.8585], ["Sc", 0.3275, 0.8278, 0.9396], ["Ti", 0.9938, 0.0115, 0.7263], ["Sc", 0.8667, 0.6794, 0.856], ["Ti", 0.4807, 0.0917, 0.7769], ["Ti", 0.2557, 0.662, 0.7084], ["O", 0.3248, 0.6552, 0.6338], ["Ti", 0.23, 0.7649, 0.8289], ["Sc", 0.3553, 0.9471, 0.6592], ["Sc", 0.1602, 0.4508, 0.7799], ["O", 0.9116, 0.1287, 0.8467], ["Ti", 0.335, 0.7851, 0.7704], ["O", 0.4338, 0.2371, 0.7948], ["Sc", 0.8247, 0.5188, 0.6601], ["O", 0.3382, 0.1581, 0.9637], ["O", 0.5014, 0.9895, 0.6317], ["O", 0.3884, 0.1316, 0.7451], ["O", 0.0515, 0.3123, 0.6856], ["O", 0.2029, 0.7485, 0.7403], ["O", 0.8374, 0.6725, 0.9649], ["O", 0.6716, 0.8359, 0.9648], ["O", 0.8037, 0.7419, 0.821], ["O", 0.4558, 0.4218, 0.7414], ["O", 0.5088, 0.8444, 0.9152], ["Sc", 0.8223, 0.1729, 0.8838], ["O", 0.986, 0.2778, 0.7982], ["O", 0.6714, 0.3593, 0.6337], ["O", 0.1854, 0.636, 0.7983], ["O", 0.3443, 0.1554, 0.633], ["O", 0.1881, 0.9448, 0.6909], ["O", 0.3478, 0.9198, 0.8005], ["O", 0.1473, 0.325, 0.6323], ["O", 0.4986, 0.337, 0.9116], ["O", 0.517, 0.0013, 0.9631], ["O", 0.9899, 0.3237, 0.908], ["O", 0.32, 0.2675, 0.6878], ["Ti", 0.8714, 0.6824, 0.9264], ["O", 0.8182, 0.1382, 0.964], ["Sc", 0.5031, 0.7042, 0.6633], ["Ti", 0.0671, 0.192, 0.8226], ["O", 0.6508, 0.8191, 0.6345], ["O", 0.4425, 0.2497, 0.8563], ["O", 0.4927, 0.9431, 0.7536], ["O", 0.0686, 0.7389, 0.8449], ["O", 0.167, 0.1826, 0.738], ["Ti", 0.628, 0.2869, 0.8688], ["Sc", 0.2219, 0.3623, 0.7093], ["Sc", 0.8857, 0.8756, 0.7851], ["O", 0.5043, 0.5059, 0.9636], ["O", 0.6076, 0.723, 0.7081], ["O", 0.0113, 0.0117, 0.9638], ["O", 0.6596, 0.3248, 0.9643], ["O", 0.503, 0.5219, 0.8285], ["O", 0.4913, 0.5019, 0.6354], ["Sc", 0.6019, 0.7, 0.8036], ["O", 0.4399, 0.6951, 0.774], ["O", 0.8551, 0.5711, 0.7394], ["O", 0.9851, 0.4973, 0.6337], ["Ti", 0.3296, 0.1186, 0.7051], ["Ti", 0.5328, 0.5113, 0.925], ["Ti", 0.0053, 0.7065, 0.7229], ["O", 0.4708, 0.136, 0.6836], ["O", 0.7145, 0.9228, 0.7996], ["O", 0.3376, 0.6847, 0.9652], ["O", 0.1656, 0.8431, 0.634]]}, "definitions": "The barrier for holes is the channel's valence edge less the insulator's, and that for electrons is the insulator's conduction edge less the channel's. By our own rule, the glass's valence edge passes over one filled level for every 20 anions, which in oxides usually puts it 0.2 to 0.7 eV under the highest, and with nitrogen can put it further. Its conduction edge passes over up to as many empty levels that are spread over fewer than ten atoms.", "run_times": ["r²SCAN and HSE06 on the channel's crystal (8 atoms): 8 s on 16 vCPUs (Intel Xeon).", "melt, quench and vibrations of the glass with PET-MAD, 6 runs (108 atoms): 1,281 to 2,616 s each on 4 vCPUs (AMD EPYC, Intel Xeon).", "r²SCAN relaxation of the glass in the DFT code, 6 runs (108 atoms): 129 to 663 s each on 16 vCPUs (AMD EPYC, Intel Xeon).", "levels of the glass in the DFT code, once with HSE06 and twice with dielectric-dependent PBE0, 6 runs (108 atoms): 391 to 522 s each on 16 vCPUs (AMD EPYC, Intel Xeon).", "melt and quench of the insulator on the channel with PET-MAD, 10 runs (280 atoms): 583 to 1,623 s each on 16 vCPUs (AMD EPYC, Intel Xeon).", "r²SCAN relaxation of the stack in the DFT code, 10 runs (376 atoms): 268 to 751 s each on 16 vCPUs (AMD EPYC, Intel Xeon)."]}